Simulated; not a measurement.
{"formula": "Hf3Au2Al4", "space_group": "C2/m", "property": "relaxed structure and formation energy", "method": {"name": "r²SCAN", "program": "our DFT code", "known_error": "On alloys and other crystals with few anions or none in our tests, it missed measured formation enthalpies by 0.05 eV per atom and volumes by 1.5% on average. Its competing phases and elements may have used any of our builds. Put on one zero, their energies agreed within 0.13 meV per atom in nine of ten, but about one magnetic run in fifty ended in another state."}, "notes": ["A learned potential took the relaxation's first steps, and DFT finished it. No distortion of lower symmetry was looked for, except any that an order of spins or orbitals brings, so the crystal may be unstable against one.", "The values with spin–orbit coupling rest on a further run, with no atom moved. All the others leave it out. In our tests on six compounds, our DFT code and VASP differed by 0.01 eV per atom on average in the coupling's effect on the formation energy.", "The hull is built from a list of measured and predicted phases of these elements, in the same method. Most of those were relaxed by a learned potential and then loosely by DFT, which in a few left the potential's cell as it was.", "In our tests the cohesive energies of 22 transition metals missed by 0.4 eV per atom on average, and a compound carries its elements' errors in proportion.", "The states at the Fermi level are averaged over about 0.1 eV.", "A label such as Hf1 counts that element's sites, in the structure's order.", "The formation energy is relative to hcp Hf, fcc Au and fcc Al.", "Our list of phases has no other structure of this formula, so none was compared."], "values": {"formation_energy_eV_per_atom": -0.548, "energy_above_hull_meV_per_atom": 55, "cohesive_energy_eV_per_atom": 5.03, "band_gap_eV": 0.0, "states_at_fermi_level_per_eV_per_atom": 0.4, "unenhanced_sommerfeld_coefficient_mJ_per_K2_per_mol_of_atoms": 0.95, "density_g_per_cm3": 10.77, "volume_Å3_per_atom": 17.78, "magnetic_order": "none", "formation_energy_with_spin_orbit_eV_per_atom": -0.568, "band_gap_with_spin_orbit_eV": 0.0, "states_at_fermi_level_with_spin_orbit_per_eV_per_atom": 0.41, "dimensions_of_bonding": 3, "is_polar": false, "nearest_neighbours_Å": {"Au–Al": 2.53, "Hf–Al": 2.91}, "neighbours": {"Hf1": "8 Al (2 at 2.99, 4 at 3.00 and 2 at 3.07 Å), 4 Au at 3.05 Å and 2 Hf at 3.16 Å", "Hf2": "8 Al at 2.91 to 3.07 Å, 4 Au (1 at 2.93, 2 at 3.01 and 1 at 3.10 Å) and 2 Hf at 3.09 and 3.16 Å", "Au": "5 Al (3 at 2.53 to 2.56, 1 at 2.89 and 1 at 3.26 Å) and 6 Hf at 2.93 to 3.10 Å", "Al1": "3 Au (2 at 2.56 and 1 at 2.89 Å), 2 Al at 2.61 and 3.24 Å and 6 Hf (2 at 2.99, 2 at 3.00 and 2 at 3.07 Å)", "Al2": "2 Au at 2.53 and 3.26 Å, 3 Al (2 at 2.57 and 1 at 3.24 Å) and 6 Hf at 2.91 to 3.00 Å"}, "shortest_distances_of_other_pairs_Å": {"Au–Au": 3.9}, "lowest_mixture_of_other_formulas": [{"formula": "Hf2AuAl3", "space_group": "R-3m", "share_of_atoms": 0.667, "formation_energy_eV_per_atom": -0.591, "structure_is_from": "the Materials Project"}, {"formula": "HfAuAl", "space_group": "P-62m", "share_of_atoms": 0.333, "formation_energy_eV_per_atom": -0.626, "structure_is_from": "our own calculations"}], "energy_above_that_mixture_meV_per_atom": 55}, "structure": {"cell": {"a": 9.888, "b": 4.431, "c": 8.32, "beta": 118.64}, "sites": [["Hf", "2a", 0, 0, 0], ["Hf", "4i", 0.3434, 0, 0.3229], ["Au", "4i", 0.3757, 0, 0.7127], ["Al", "4i", 0.0702, 0, 0.4012], ["Al", "4i", 0.2758, 0, 0.9414]], "relaxed_in": "r²SCAN", "before_relaxation": {"source": "a calculated one from the Alexandria database", "space_group": "C2/m", "cell": {"a": 9.936, "b": 4.467, "c": 8.383, "beta": 119.1}, "sites": [["Hf", "2a", 0, 0, 0], ["Hf", "4i", 0.3422, 0, 0.3234], ["Au", "4i", 0.3783, 0, 0.7153], ["Al", "4i", 0.0688, 0, 0.4004], ["Al", "4i", 0.2759, 0, 0.9424]]}}, "notes_on_the_results": {"notes": ["No lower state came from starting with parallel or opposed spins."]}, "run_times": {"relaxation_and_ground_state": ["The learned potential PET-MAD, first guess at the structure, which DFT may not use (9 atoms): 11 s on 4 vCPUs (AMD EPYC).", "Our DFT code, r²SCAN single point, 4 runs (9 atoms): from 14 s (60 k-points, spin-polarised) to 18 s (240 k-points, light settings) on 4 vCPUs (AMD EPYC), summing to 60 s.", "Our DFT code, r²SCAN single point, 10 runs: from 7 s (9 atoms, 240 k-points, spin-polarised, light settings) to 23 s (18 atoms, 120 k-points, spin-polarised, light settings) on 16 vCPUs (AMD EPYC), summing to 2.2 min.", "Our DFT code, r²SCAN relaxation (9 atoms, 240 k-points, 6 steps): 13 s on 16 vCPUs (AMD EPYC).", "Our DFT code, r²SCAN single point with band energies (9 atoms, 288 k-points, bands at 414 k-points): 17 s on 16 vCPUs (AMD EPYC).", "Our DFT code, r²SCAN single point with density of states (9 atoms, 135 k-points, 1,080-point k-mesh for the density of states): 11 s on 16 vCPUs (AMD EPYC).", "Our DFT code, r²SCAN+SOC single point with density of states (9 atoms, 135 k-points, 1,080-point k-mesh for the density of states): 34 s on 16 vCPUs (AMD EPYC).", "Together these used 60 vCPU-minutes."]}}